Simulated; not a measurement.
{"formula": "Ba5SrO6", "space_group": "C2/m", "property": "point defect", "of": {"defect": "Tm on Sr's site"}, "method": {"name": "r²SCAN supercell at one k-point, searched from several starting structures in PBEsol, relaxed in VASP, given its energies by single points in our DFT code, corrected for its size, and set against HSE06's band edges, with the 4f electrons of Tm held in the core, as many as Tm³⁺ has", "program": "VASP 6.6.1 for the supercells' structures, with our DFT code for their energies, our DFT code for the band edges and the permittivity, and pydefect 0.10.1 for the correction", "known_error": "This sort of defect wasn't checked systematically, but donors' levels deeper than 0.1 eV were 0.4 eV from measured ones on average, and anion vacancies' 0.6 eV; any level at which the 4f shell of Tm gains or loses an electron is missing, and so is any charge that needs one; formation energies were 0.5 eV off for Schottky and Frenkel pairs, nearly all in halides, and a like calculation of neutral oxygen vacancies was 0.8 eV off. All those tests but the oxygen vacancies' had VASP's energies for the supercells, and not our DFT code's. The cells weren't relaxed again in our DFT code, which would usually change the energies only slightly."}, "notes": ["Charges from +1 to −1 were calculated, in a supercell of 48 atoms whose images lie 10.3 Å apart. There, at one mean-value k-point, away from Γ, VASP relaxed nine defect structures with PBEsol, and then, with r²SCAN, the best at each charge that the defect held. A relaxation stops, often at its first step in the second functional, once it is predicted to gain under 4 meV more in the first or 8 meV in the second, and that gain is counted. One that runs out of steps may have up to 50 meV left. The size correction (after Kumagai and Oba) uses a static permittivity of 47 to 50 by axis.", "The remaining notes are on the crystal's structure and ground state.", "The gap in r²SCAN is typically 20 to 30% too narrow, by our tests."], "caution": "Some of these results are doubtful; see the notes after them.", "structure": {"cell": {"a": 6.717, "b": 11.636, "c": 6.706, "beta": 109.49}, "sites": [["Ba", "2a", 0, 0, 0], ["Ba", "4g", 0, 0.3355, 0], ["Ba", "4h", 0, 0.1672, 0.5], ["Sr", "2d", 0, 0.5, 0.5], ["O", "4i", 0.2611, 0, 0.7452], ["O", "8j", 0.2415, 0.3398, 0.7439]], "relaxed_in": "r²SCAN", "starting_structure": "a calculated one from the Alexandria database"}, "values": {"host_band_gap_eV": 3.48, "stable_charges": [1, 0], "further_charges_may_be_stable": true, "transition_levels": [{"charges": "+1/0", "above_valence_band_eV": 3.48, "below_conduction_band_eV": 0.0, "kind": "shallow donor"}], "formation_energy_with_fermi_level_at_valence_band_top_eV": {"+1": -3.03, "0": 0.44}, "formation_energy_with_fermi_level_in_mid_gap_eV": -1.29, "growth_for_these_energies": {"favours_the_defect": "most", "chemical_potentials_from_elements_at_0_K_eV": {"Tm": -1.94, "Sr": -0.49}, "in_equilibrium_with": ["the phases into which the crystal would decompose, in its place", "solid BaO from the Materials Project", "solid SrO from the Materials Project", "solid Ba₂O from our own calculations", "solid BaTm₂O₄ from the Materials Project"]}}, "ground_state": {"method": "r²SCAN", "program": "our DFT code", "energy_above_hull_meV_per_atom": 13, "magnetic_order": "none"}, "notes_on_the_results": {"notes": ["Aligned by the mean electrostatic potential, HSE06's valence-band top lies 0.73 eV below r²SCAN's, and its conduction-band bottom 0.30 eV above r²SCAN's, whose gap is 2.45 eV with the supercell's settings. Unless it is said below, a deep level stays put while those edges move, so its depth changes by that edge's shift.", "The formation energies and levels are from single points in our DFT code with r²SCAN, at the same k-point, on the structures that VASP relaxed: the perfect cell's and the defect's at a charge of +1. The elements' energies are our DFT code's too, as the chemical potentials are. The structures, the spins, the orbitals that decide which states count and the band masses are VASP's. So are r²SCAN's own gap and band edges above. Our DFT code holds the 4f electrons of Tm in the core too, with an f projector that was set by agreement with VASP.", "The level (+1/0) is shallow: no deeper state of its electron was found by a search that began in PBEsol, and a hydrogen-like model with a calculated band mass of 0.48 free-electron masses binds it by under 0.01 eV.", "At a charge of +1, it has 6 O at 2.33 Å, where Sr had 6 O at 2.65 Å.", "These energies put the crystal 13 meV per atom above its competing phases of other formulas, which is within the functional's error, so it is taken as level with them, which narrows the chemical potentials' range or fixes them.", "The 4f electrons of Tm are held in the core, so any band edge, level or trapping that they would bring is left out. At a charge of −1 the extra electrons spread widely from each of the search's usual starting structures that settled in PBEsol, whose conduction band lies too low. So three distorted starting structures were relaxed again at a k-point where that band lies 0.42 eV higher. None gave a settled structure with those electrons localised in the gap. A DX centre isn't ruled out.", "O₂ is taken as no richer than at 1000 K and 1 bar, and all else is at 0 K. With the Fermi level less than 3.03 eV above the valence-band top its energy is below zero, so it would form until it had pushed the Fermi level back.", "Only the nearest neighbours are listed, so longer bonds may be left out. HSE06 often makes so wide a gap too narrow, by a few tenths of an eV or, in the widest, by over 2 eV, so levels may lie further from one edge or both than is given, and one just inside the true gap may be missed. The edges' error also passes into the formation energies of charged states, and of those with a shallow or localised carrier."]}, "run_times": {"this_property": ["Our DFT code, r²SCAN single point, 2 runs: 8 s (12 atoms, 36 k-points) and 24 s (48 atoms, 1 k-point) on 4 vCPUs (Intel Xeon).", "Our DFT code, r²SCAN single point (48 atoms, 1 k-point, charged cell): 45 s on 16 vCPUs (Intel Xeon).", "Our DFT code, HSE06 single point with band energies (12 atoms, 36 k-points, bands at 1 k-point): 40 s on 16 vCPUs (AMD EPYC).", "Our DFT code, r²SCAN single point with band energies (12 atoms, 100 k-points, bands at 4 k-points): 15 s on 4 vCPUs (Intel Xeon Platinum 8124M).", "Our DFT code, r²SCAN DFPT Γ-point phonons, permittivity and Born charges with their ground state (12 atoms, 4×4×4 k-mesh, further k-points of its own for the field's response): 95 s on 4 vCPUs (Intel Xeon 6975P-C).", "pydefect, finite-size charge corrections, 8 runs: 2 to 3 s each on 4 vCPUs (AMD EPYC), summing to 17 s.", "Its runs, timed or not, include those on the perfect crystal, and any on an element, but not those behind its hull of competing phases."]}}